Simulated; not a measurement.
{"formula": "AgAuZn2", "space_group": "Fm-3m", "property": "electron–phonon coupling and superconductivity", "method": {"name": "Harmonic phonons and their coupling to the electrons by linear response in PBEsol, with spin–orbit coupling, and then the isotropic Eliashberg equations, with an assumed μ* of 0.13, the conventional value (arXiv:cond-mat/9604124), which we take at the phonons' root mean square energy", "program": "dft", "known_error": "In our tests on 11 heavy superconductors it gave 0.4 to 3.4 times the measured transition temperatures, and typically 0.8 times."}, "notes": ["The mesh of phonons stands for a supercell 18 Å wide. The electrons' smearing of 0.4 eV, with which the phonons were calculated, can hide a weak charge-density wave. For the sums over the Fermi surface, the phonons and their coupling were interpolated onto a much denser mesh.", "Our own script gets the gap at 0 K, which is Δ and not 2Δ, from the isotropic transition by Mitrović's fit, the coherence length from that gap, and the penetration depth from λ and the plasma energy, as means over directions for a crystal without defects.", "It's in PBEsol since the DFT code's linear response in r²SCAN doesn't take spin–orbit coupling."], "caution": "Some of these results are doubtful; see the notes after them.", "values": {"electron_phonon_coupling_lambda": 0.45, "lambda_by_the_element_that_moves": {"Ag": 0.12, "Au": 0.17, "Zn": 0.16}, "three_lowest_branches_share_of_lambda_percent": 56, "most_strongly_coupled_share_of_the_zone_that_gives_half_of_lambda_percent": 44, "superconducting_temperature_K": 0.29, "superconducting_temperature_at_other_mu_star_K": {"0.10": 0.57, "0.16": 0.13}, "superconducting_temperature_anisotropic_K": 0.34, "superconducting_temperature_by_mcmillans_formula_K": 0.36, "superconducting_temperature_by_allen_and_dynes_formula_K": 0.37, "superconducting_gap_meV": 0.044, "london_penetration_depth_nm": 27, "coherence_length_nm": 4500, "sommerfeld_coefficient_with_phonon_enhancement_mJ_per_K2_per_mol_of_formula_units": 3.3, "states_of_both_spins_at_fermi_level_per_eV_per_atom": 0.24, "plasma_energy_eV": 9.0, "root_mean_square_fermi_speed_1e6_m_per_s": 1.39, "coupling_weighted_logarithmic_mean_phonon_energy_meV": 7.5, "coupling_weighted_root_mean_square_phonon_energy_meV": 11, "lambda_times_mean_square_phonon_energy_meV2": 54, "phonon_energy_below_which_half_of_lambda_lies_meV": 7.3, "highest_phonon_energy_meV": 23}, "structure": {"cell": {"a": 6.283}, "sites": [["Ag", "4a", 0, 0, 0], ["Au", "4b", 0.5, 0.5, 0.5], ["Zn", "8c", 0.25, 0.25, 0.25]], "relaxed_in": "r²SCAN", "starting_structure": "a measured one from the Crystallography Open Database"}, "ground_state": {"method": "r²SCAN", "program": "dft", "energy_above_hull_meV_per_atom": 0, "magnetic_order": "none"}, "notes_on_the_results": {"notes": ["The values aren't for the structure given, but for the one to which it relaxes again in PBEsol without spin–orbit coupling, where its volume is 2.0% smaller.", "The anisotropic transition temperature is from equations that let the gap vary over the Fermi surface, and follow the density of states away from the Fermi level. At a quarter of that temperature, the middle 90% of the states at the Fermi level have gaps of 0.033 to 0.062 meV, a spread of 59% of their mean. With a transition under 1 K, that spread is unsure, and isn't among the values.", "With an eighth of the points on the mesh for the Fermi surface, λ comes out within 1%, and the transition within 0.1 K. The full mesh's density of states is within 3% of the converged one. There were 2 runs, in which the phonons' mesh, the k-points and the Fermi surface's mesh stood for supercells of the following widths. At 13, 40 and 97 Å, the softest phonons depended much on their interpolation, and λ was 0.44. The run at 18, 35 and 115 Å gave this result.", "The remaining notes are on the crystal's structure and ground state.", "Learned potentials relaxed some other structures of this formula and put them higher, and DFT didn't calculate them, so one may still be lower."]}, "run_times": {"this_property": ["PBEsol single point (4 atoms, 5×5×5 k-mesh): 7 s on 4 vCPUs (AMD EPYC).", "PBEsol relaxation, 2 runs (4 atoms, 5 steps): 9 s (9×9×9 k-mesh) and 11 s (15×15×15 k-mesh) on 4 vCPUs (AMD EPYC).", "PBEsol+SOC DFPT electron–phonon coupling with its ground state, Boltzmann resistivity and Eliashberg equations, 2 runs (4 atoms): 27 min (9×9×9 k-mesh, 3×3×3 q-mesh, 22×22×22 fine k- and q-mesh) and 62 min (8×8×8 k-mesh, 4×4×4 q-mesh, 26×26×26 fine k- and q-mesh) on 60 vCPUs (Intel Xeon).", "Together these used 89 vCPU-hours."]}}